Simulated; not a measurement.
{"property": "capture of carriers at a defect's level", "host": "wurtzite GaN", "formula": "GaN", "space_group": "P6_3mc", "defect": "O on a site of N next to an interstitial H", "symbol": "O_N–H_i", "level": "(+1/0)", "method": "Every value is calculated by DFT, and not measured, in our plane-wave PAW DFT code. Each is under its method's name: the screened hybrid HSE06; DD-r²SCAN, which is r²SCAN with a share of 1/ε∞ = 0.184 of unscreened exact exchange; the middle-range hybrid HISS; or plain r²SCAN, whose gap is too narrow. The cell has 156 sites, on r²SCAN's lattice, with one mean-value k-point and smooth cutoffs centred on 510 eV (HSE06 and HISS) and 540 eV (DD-r²SCAN and r²SCAN). Each charge's start came from a search of many sites, shapes and spins in r²SCAN and HSE06, on an earlier build. HSE06 relaxed those starts. To find two states that a downhill path joins, one charge's structure is then given the other charge and relaxed. Each method relaxed both states at those spins, and followed each along the line through the minima, with closed shells kept unpolarised. Lower electronic states were searched for at both minima's structures, and not at the other points. The points take a looser SCF tolerance than the default, which moved a test's energy by under 0.2 meV. Where the carrier leaves its orbital on the defect, the difference of the two curves is extended as a straight line. Levels have Kumagai and Oba's correction (Phys. Rev. B 89, 195205), and count from that method's own band edges. The ions beyond the cell are added, as a second vibration that a point charge displaces, to the relaxation energies, Huang–Rhys factors, light, barriers and cross-sections. Cross-sections follow Alkauskas, Yan and Van de Walle (Phys. Rev. B 90, 075202), on each method's anharmonic curves. All take HSE06's electron–phonon coupling with the bands within 26 meV of the edge, uncorrected for the cell's charge, and a point charge's Sommerfeld factor at HSE06's harmonic mean mass. That analysis is by our own code. There is no spin–orbit coupling, dispersion term, vibrational entropy or narrowing of the gap by vibrations.", "lab_check": {"result": "This kind missed most of the marks that were set before it was compared with measurements. Only its levels passed. The figures are HSE06's, mostly for Si, Ge and GaN, and no gate oxide or silicon nitride was checked.", "levels": "Passed in HSE06 and DD-r²SCAN, and missed in the other two. 55 of 57 were found, and missed by 0.13 eV on average (10% of the gap), and by up to 0.67. DD-r²SCAN's missed by 0.13, HISS's by 0.18 and r²SCAN's by 0.28. Differences within a host missed by 0.14 eV, which is 90% of their mean size, though those over 0.2 eV had the right sign in 93% of pairs. The only three in oxides (Ga₂O₃ and ZnO) were all about 0.4 eV too shallow (34 to 71% of their depth). HSE06's gaps of GaN and AlN are 8% too narrow, and the other hybrids' 5 to 16% too wide. Oxides' gaps may be further off.", "relaxation_energies": "Missed. 20 were too large by 0.17 eV on average (53% of the measured mean), as an offset and not a factor, and the other hybrids' were larger still. In GaN about 0.07 eV of that comes from how the measured ones are defined. Changes within a host were good to 28%, and those over 0.1 eV had the right sign in 96% of pairs. Ten phonon energies were 37% too low, largely as they leave out the ions beyond the cell.", "light": "Missed. All 16 energies were too low, by 0.45 eV on average (17%; DD-r²SCAN's missed by 12% and HISS's by 11%) and by up to 1.3 in ZnO, though changes over 0.2 eV within a host all had the right sign. Ten widths in GaN were within 11% on average, but their order was unreliable.", "cross_sections": "Missed badly. 30 of 44 got a value. The 16 that release under three times their relaxation energy were off by a median factor of 10, and by up to 10⁵. The other 14 were off by a median factor of about 6,000, and by up to 10¹⁰ or more, nearly all too low, as were all 7 at attractive centres.", "barriers": "Missed. The cross-sections' own had a value for only 11, which missed by 0.02 eV on average, or as much as their size. Of the 16 classical barriers on the curves, 8 were under 0.1 eV, and the rest were 0.12 to 2.3 eV. So a high barrier or a small cross-section here doesn't show that the real capture is slow."}, "known_error": "A random sample, of 69 levels of 25 defects, was repeated in HSE06 in a cell about twice as large, at one k-point. In gaps over 2 eV the levels moved by 0.3% of the gap on average, the relaxation energies by 1.5% of their mean and the barriers by 5% of theirs. In narrower gaps those were 1.3%, 7% and 27%, the last mostly in a few cases. Cross-sections typically moved under twofold, but at worst by over 10⁵ (in Ge). By the later, fuller set of those repeats, about one in nine distances between the minima, and one in seven Huang–Rhys factors, moved by 10% or more. Searching 26 crossings in all coordinates changed their barriers by about 20% of their mean, and lowered 5 by over 0.1 eV. In a small cell, VASP's HSE06 repeated 172 sums of the two relaxation energies to 0.3% of their mean in the wider gaps, and to 0.5% in the narrower. In one more it ended in another electronic state, and was 55% higher. A barrier that rests on an extended curve is rough. Searching 61 defects again, with three times the random moves, found a lower state at 7 of their 183 stable charges (4%).", "definitions": "Q is the mass-weighted distance along the straight line from the higher charge's minimum (x = 0) to the lower's (x = 1). A charge's relaxation energy is its energy at the other's structure above its own minimum. Its phonon energy is from the cell's curvature along Q about that minimum, and its Huang–Rhys factor counts the phonons in its relaxation. A barrier on the curves is the least classical energy at which the two states meet, with the carrier at its band's edge. Tunnelling or a crossing off the line can make a real activation energy far lower, and a repulsive centre's field adds to it. Marcus's is (released − λ)²/4λ, for the mean relaxation energy λ, where the two are within twofold. A capture is inverted if it releases more than the final charge's relaxation energy. Light's energies are vertical ones, between the level and that band's edge. They're given where they lie in the gap and both charges keep the carrier on the defect, and don't show that it glows. A width is at half height, for a Gaussian. It takes one vibration along the line for all those in the cell, and so is narrower than they would give wherever soft and stiff ones both take part. A cross-section is for direct capture by many phonons alone, into one final structure, and is the coefficient over √(3kT/m), with the density-of-states mass. It leaves out capture through excited or hydrogen-like states, other vibrations, Auger capture and light, so a real one can be far larger. The carrier is taken to be in its band, though many oxides trap holes by themselves. A host's atom between the sites, with an empty site beside it, has sometimes just swung aside by about 1 Å, with its bonds whole. A small v is a vacancy.", "notes_with_values_in_HSE06_unless_they_name_another_method": ["Some of these results are doubtful; see the notes after them."], "band_gap_eV": {"HSE06": 3.21, "DD-r²SCAN": 3.69, "HISS": 4.06, "r²SCAN": 2.36}, "level_above_valence_band_eV": {"HSE06": 1.14, "DD-r²SCAN": 1.35, "HISS": 1.47, "r²SCAN": 0.62}, "distance_between_the_minima_u½Å": {"HSE06": 2.17, "DD-r²SCAN": 2.25, "HISS": 2.29, "r²SCAN": 2.11}, "longest_move_of_an_atom_Å": {"HSE06": 0.36, "DD-r²SCAN": 0.37, "HISS": 0.4, "r²SCAN": 0.31}, "part_of_each_relaxation_energy_from_ions_beyond_the_cell_eV": 0.14, "states": [{"charge": 1, "net_spin_μB": 1, "structure_in_HSE06": "One O lies on a 4-fold site of N, with 4 Ga at 2.00 to 2.05 Å and 1 H at 2.37 Å. One H lies between the sites, with 3 Ga at 2.01 to 2.11 Å, 3 N at 2.13 to 2.22 Å and 1 O at 2.37 Å. Those two atoms are 2.37 Å apart.", "relaxation_energy_eV": {"HSE06": 0.91, "DD-r²SCAN": 0.95, "HISS": 1.1, "r²SCAN": 0.73}, "phonon_energy_meV": {"HSE06": 38, "DD-r²SCAN": 38, "HISS": 40, "r²SCAN": 34}, "Huang_Rhys_factor": {"HSE06": 22.0, "DD-r²SCAN": 23.0, "HISS": 25.0, "r²SCAN": 19.0}}, {"charge": 0, "net_spin_μB": 0, "structure_in_HSE06": "One O lies on a 4-fold site of N, with 4 Ga at 1.92 to 2.13 Å and 1 H at 2.24 Å. One H lies between the sites, with 2 Ga at 1.71 Å. Those two atoms are 2.24 Å apart.", "relaxation_energy_eV": {"HSE06": 1.23, "DD-r²SCAN": 1.31, "HISS": 1.45, "r²SCAN": 1.07}, "phonon_energy_meV": {"HSE06": 47, "DD-r²SCAN": 47, "HISS": 49, "r²SCAN": 45}, "Huang_Rhys_factor": {"HSE06": 25.0, "DD-r²SCAN": 26.0, "HISS": 28.0, "r²SCAN": 22.0}}], "electron_capture": {"reaction": "O_N–H_i(+1) + e⁻ → O_N–H_i(0)", "centre": "attractive", "energy_released_eV": {"HSE06": 2.07, "DD-r²SCAN": 2.34, "HISS": 2.58, "r²SCAN": 1.74}, "Marcus's_barrier_eV": {"HSE06": 0.23, "DD-r²SCAN": 0.32, "HISS": 0.34, "r²SCAN": 0.2}, "emitted_light_eV": {"HSE06": 0.84, "DD-r²SCAN": 1.03, "HISS": 1.14, "r²SCAN": 0.67}, "its_width_at_0_K_eV": {"HSE06": 0.57, "DD-r²SCAN": 0.59, "HISS": 0.62, "r²SCAN": 0.53}, "absorbed_light_that_frees_the_carrier_eV": {"HSE06": 2.99, "DD-r²SCAN": 3.29, "HISS": 3.68}, "doubts_on_the_cross_section": "An attractive centre often captures much faster through its hydrogen-like states.", "direct_multiphonon_cross_section_at_300_K_cm²": {"HSE06": 9.7e-15, "DD-r²SCAN": 2.1e-15, "HISS": 1.1e-15, "r²SCAN": 3e-14}, "its_range_among_the_hybrids_in_decades": 0.9, "in_HSE06": {"coupling_eV_per_u½Å": 0.1, "coupling_taken_at": "O_N–H_i(0)", "Sommerfeld_factor_at_300_K": 7.4, "coefficient_at_300_K_cm³_per_s": 2.5e-07, "cross_section_cm²": {"150 K": 7.3e-15, "450 K": 1.4e-14}, "its_activation_energy_near_300_K_eV": 0.02}}, "hole_capture": {"reaction": "O_N–H_i(0) + h⁺ → O_N–H_i(+1)", "centre": "neutral", "energy_released_eV": {"HSE06": 1.14, "DD-r²SCAN": 1.35, "HISS": 1.47, "r²SCAN": 0.62}, "barrier_rests_on_an_extended_curve_in": "HSE06 and DD-r²SCAN", "barrier_on_the_curves_eV": {"HSE06": 0.02, "DD-r²SCAN": 0.07, "HISS": 0.06, "r²SCAN": 0.01}, "Marcus's_barrier_eV": {"HSE06": 0.0, "DD-r²SCAN": 0.01, "HISS": 0.01, "r²SCAN": 0.02}, "emitted_light_eV": {"HSE06": 0.23, "DD-r²SCAN": 0.4, "HISS": 0.38}, "absorbed_light_that_frees_the_carrier_eV": {"HSE06": 2.37, "DD-r²SCAN": 2.66, "HISS": 2.92, "r²SCAN": 1.7}, "direct_multiphonon_cross_section_at_300_K_cm²": {"HSE06": 4.4e-15, "DD-r²SCAN": 1.7e-15, "HISS": 2.3e-15, "r²SCAN": 6.2e-15}, "its_range_among_the_hybrids_in_decades": 0.4, "in_HSE06": {"coupling_eV_per_u½Å": 0.022, "coupling_taken_at": "O_N–H_i(+1)", "Sommerfeld_factor_at_300_K": 1.0, "coefficient_at_300_K_cm³_per_s": 4.5e-08, "cross_section_cm²": {"150 K": 5.9e-15, "450 K": 3.7e-15}, "its_activation_energy_near_300_K_eV": -0.01}}, "agreement_between_methods": {"the_level_lies": {"in the gap's lower half": "HSE06, DD-r²SCAN, HISS and r²SCAN"}, "the_lower_barrier_on_the_curves_is": {"the hole's": "HSE06, DD-r²SCAN, HISS and r²SCAN"}, "the_electron's_capture_is": {"inverted": "HSE06, DD-r²SCAN, HISS and r²SCAN"}, "the_hole's_capture_is": {"inverted": "HSE06, DD-r²SCAN and HISS", "not inverted": "r²SCAN"}, "range_of_λ_among_the_hybrids_as_percent_of_its_mean": 17}, "atoms_in_HSE06": {"orbital_that_takes_the_carrier": "By Löwdin's projections at x = 0.5 and one k-point, which can make like atoms differ, it has 37% on H1 (mostly s), 8% on N1 (mostly p), 8% on N2 (mostly p), 7% on N5 (mostly p) and 7% on N4 (mostly p), and 4% on the half of the atoms that is furthest from the defect.", "bonds_and_near_distances_that_change_most_Å_from_+1_to_0": ["Ga3–H1 2.013 → 1.712", "Ga2–H1 2.012 → 1.712", "Ga4–O1 2.019 → 1.930", "Ga1–O1 2.004 → 1.919", "Ga3–O1 2.053 → 2.131", "Ga2–O1 2.052 → 2.130"], "columns": "atom | place at x = 0, in Å from the defect's middle | move to x = 1, in Å | moments at x = 0 and 1, in μB | Bader charges likewise", "nearest_atoms": ["O1 | -0.78 0.45 -0.77 | -0.13 0.08 -0.11 | 0.03 0.00 | -1.36 -1.37", "H1 | 0.78 -0.45 0.77 | -0.13 0.08 -0.33 | 0.35 0.00 | -0.11 -0.54", "Ga1 | -2.41 1.39 -0.08 | -0.02 0.01 -0.02 | 0.00 0.00 | 1.73 1.73", "Ga2 | 0.92 1.37 -0.07 | -0.01 -0.12 0.04 | 0.05 0.00 | 1.71 1.70", "Ga3 | -0.73 -1.48 -0.07 | 0.10 0.07 0.04 | 0.05 0.00 | 1.71 1.70", "Ga4 | -0.75 0.43 -2.79 | -0.02 0.01 -0.02 | 0.00 0.00 | 1.73 1.74", "Ga5 | 2.44 -1.41 -0.10 | -0.04 0.02 0.00 | 0.04 0.00 | 1.69 1.70", "N1 | 0.84 1.36 1.87 | 0.01 0.04 0.05 | 0.08 0.00 | -1.65 -1.67", "N2 | -0.76 -1.41 1.87 | -0.03 -0.03 0.05 | 0.08 0.00 | -1.65 -1.67", "N3 | 2.45 -1.41 1.87 | -0.01 0.00 0.00 | 0.05 0.00 | -1.67 -1.68", "N4 | 2.45 0.43 -0.76 | 0.06 0.01 -0.03 | 0.05 0.00 | -1.67 -1.68", "N5 | 0.85 -2.34 -0.76 | 0.02 -0.06 -0.03 | 0.05 0.00 | -1.67 -1.68", "Ga6 | -0.75 0.43 2.52 | 0.02 -0.01 -0.01 | 0.01 0.00 | 1.70 1.69"]}, "curves_in_HSE06": {"columns": "x | Q in u½Å | the cell's energy in eV above its own minimum, of O_N–H_i(+1) | of O_N–H_i(0). Brackets mark a point that the curve leaves out, as one charge's electrons are changing their state there or before it, and a dash one that wasn't obtained.", "points": ["-1.80 | -3.90 | 2.584 | –", "-1.32 | -2.85 | 1.396 | (4.182)", "-0.86 | -1.87 | 0.602 | 3.078", "-0.42 | -0.91 | 0.143 | 2.011", "0.00 | 0.00 | 0.000 | 1.089", "0.25 | 0.54 | 0.049 | 0.640", "0.50 | 1.08 | 0.195 | 0.296", "0.75 | 1.62 | 0.436 | 0.076", "1.00 | 2.17 | 0.769 | 0.000", "1.34 | 2.90 | (1.350) | 0.151", "1.68 | 3.63 | (1.930) | 0.605", "2.03 | 4.39 | – | 1.393", "2.41 | 5.21 | – | 2.572"]}, "host_crystal": {"primitive_cell_Å": ["3.1839 0.0000 0.0000", "-1.5920 2.7574 0.0000", "0.0000 0.0000 5.1846"], "supercell_matrix": [[3, -1, 1], [-2, -3, 2], [1, -2, -2]], "nearest_image_Å": 12.6, "means_over_directions_in_r²SCAN": {"optical_permittivity": 5.43, "static_permittivity": 9.95, "mean_longitudinal_optical_phonon_meV": 91}, "masses_of_one_band_and_valley_in_HSE06": {"electron": {"density_of_states": 0.2, "harmonic_mean": 0.2}, "hole": {"density_of_states": 1.4, "harmonic_mean": 0.51}}}, "notes_on_the_results": {"notes_with_values_in_HSE06_unless_they_name_another_method": ["This O_N–H_i(+1) lies 0.11 eV above the lowest that was found at that charge, and so is metastable. The level between the two charges' lowest states is at 1.25 eV from the valence band's edge.", "O_N–H_i(+1) is never the lowest charge (a negative U), by at least 0.85 eV: +2 and 0 are equal at 2.10 eV from the valence band's edge.", "In the search for starts this pair at +1 lay above its separated parts at every Fermi level, so there it isn't bound, and would last only while they can't move."]}, "run_times": ["HSE06 relaxation and search for lower electronic states in our DFT code, 4 runs (157 atoms): 21 to 30 s each on one H100.", "HSE06 in our DFT code: both charges' relaxations, the points of both curves, and the searches for lower electronic states (157 atoms): 156 s on one H100.", "HSE06 relaxation of the perfect supercell, and band edges in the primitive cell, in our DFT code (156 atoms): 16 s on one H200.", "HSE06 electron–phonon couplings with the band edges in our DFT code (157 atoms): 126 s on one H100.", "DD-r²SCAN in our DFT code: both charges' relaxations, the points of both curves, and the searches for lower electronic states (157 atoms): 190 s on one H100.", "DD-r²SCAN relaxation of the perfect supercell, and band edges in the primitive cell, in our DFT code (156 atoms): 14 s on one H200.", "HISS in our DFT code: both charges' relaxations, the points of both curves, and the searches for lower electronic states (157 atoms): 260 s on one H100.", "HISS relaxation of the perfect supercell, and band edges in the primitive cell, in our DFT code (156 atoms): 27 s on one H200.", "r²SCAN in our DFT code: both charges' relaxations, the points of both curves, and the searches for lower electronic states (157 atoms): 694 s on 32 vCPUs (AMD EPYC 9755).", "r²SCAN relaxation of the perfect supercell, and band edges in the primitive cell, in our DFT code (156 atoms): 72 s on 32 vCPUs (Intel Xeon)."]}